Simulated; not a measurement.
{"formula": "Ca9Y3Co4O24", "space_group": "P1", "property": "orbital make-up of the electronic states", "method": {"name": "r²SCAN+U (U = 2.3 eV on Co), with Löwdin's projections of the states", "program": "our DFT code", "known_error": "In our tests on eleven compounds of Cr to Ni, VASP's U, which acts on other orbitals than our DFT code's, gave the d states 1 to 9 points more of the valence edge, in one made the lowest empty state another band's, and moved the d states' centre up by up to 0.4 eV and the anion's p down by up to 0.6 in the five where those were compared, while another choice of orbitals often changes a share by 10 to 60% of itself."}, "notes": ["Our DFT code projects the states on free atoms' orbitals, made orthogonal by Löwdin's method, and our own script averages over energy, so counts and shares are approximate.", "A shell's centre is the mean energy of the middle 80% of its filled states, over all its element's atoms, and its marks are the means around their 10% and 90% points. Its count includes its share of the bonds, so a formally empty shell has one too.", "What a shell has below the lowest energy that is counted, as in the 2s bands of N, O and F, is left out, so its count can be short.", "Energies are from the valence-band top, and states are counted down to −12 eV. A shell may have gaps between its marks, so its centre is a mean and needn't be a level. Weight in a distant band can pull a mark far out, and the centre too.", "The U lowers the filled states of the shell that it acts on and raises the empty ones, so these figures depend on its size.", "The shares of the highest filled and the lowest empty state are means over any states that are degenerate with them. Those within 0.3 eV can differ, since a flatter band nearby can outweigh that state.", "The rest of the states lies in shells that aren't named, such as most elements' outer s, or in no orbital, as between the atoms. Most metals' empty p shells aren't projected on, so their neighbours' counts and shares take in part of that weight.", "The empty d shell of Ca is projected on for the shares, and not for the counts.", "The d shells of Ca and Y are wide enough to take in part of the neighbours' states, so their weight in the filled states can be too high.", "The remaining notes are on the crystal's structure and ground state.", "In our tests on oxides, the gap in r²SCAN with a U missed measured ones by 0.5 eV on average, and was about as often too wide as too narrow.", "r²SCAN+U can choose the wrong magnetic order, or give one to a crystal that really has none."], "caution": "The crystal's structure or ground state is in some doubt; see the notes after the results.", "structure": {"cell": {"a": 6.322, "b": 6.316, "c": 12.481, "alpha": 88.05, "beta": 88.8, "gamma": 89.59}, "sites": [["Ca", "1a", 0, 0, 0], ["Ca", "1a", 0.0113, 0.0033, 0.4989], ["Ca", "1a", 0.3649, 0.3004, 0.6755], ["Ca", "1a", 0.3577, 0.2917, 0.1761], ["Ca", "1a", 0.5108, 0.1451, 0.4271], ["Ca", "1a", 0.7182, 0.6545, 0.3271], ["Ca", "1a", 0.7142, 0.6502, 0.8242], ["Ca", "1a", 0.8605, 0.5143, 0.5714], ["Ca", "1a", 0.8582, 0.5026, 0.0734], ["Y", "1a", 0.2084, 0.8, 0.2492], ["Y", "1a", 0.2172, 0.7992, 0.7519], ["Y", "1a", 0.4995, 0.1518, 0.926], ["Co", "1a", 0.1024, 0.3959, 0.8736], ["Co", "1a", 0.1072, 0.3984, 0.3724], ["Co", "1a", 0.6088, 0.9035, 0.1275], ["Co", "1a", 0.6178, 0.9071, 0.6277], ["O", "1a", 0.045, 0.6834, 0.4049], ["O", "1a", 0.0404, 0.6808, 0.9071], ["O", "1a", 0.0509, 0.4653, 0.2352], ["O", "1a", 0.0506, 0.4637, 0.7351], ["O", "1a", 0.1831, 0.1135, 0.3349], ["O", "1a", 0.177, 0.1095, 0.8409], ["O", "1a", 0.1971, 0.3469, 0.5039], ["O", "1a", 0.177, 0.3338, 0.0092], ["O", "1a", 0.3259, 0.9714, 0.0886], ["O", "1a", 0.3319, 0.9743, 0.595], ["O", "1a", 0.3944, 0.489, 0.3389], ["O", "1a", 0.3897, 0.4662, 0.8424], ["O", "1a", 0.5202, 0.6172, 0.1629], ["O", "1a", 0.5361, 0.6363, 0.6589], ["O", "1a", 0.5419, 0.963, 0.2623], ["O", "1a", 0.5427, 0.9658, 0.7764], ["O", "1a", 0.6623, 0.8252, 0.9935], ["O", "1a", 0.6818, 0.8365, 0.487], ["O", "1a", 0.6757, 0.1788, 0.0892], ["O", "1a", 0.6857, 0.1766, 0.5994], ["O", "1a", 0.8203, 0.3244, 0.9059], ["O", "1a", 0.8361, 0.3265, 0.4097], ["O", "1a", 0.9005, 0.8324, 0.664], ["O", "1a", 0.8932, 0.8295, 0.1642]], "relaxed_in": "r²SCAN+U (U = 2.3 eV on Co)", "starting_structure": "a calculated one from the Materials Project"}, "values": {"filled_shells": {"Y 4d": {"electrons_per_atom": 1.2, "centre_eV": -2.55, "lower_mark_eV": -4.6, "upper_mark_eV": -0.9}, "Co 3d": {"electrons_per_atom": 6.8, "centre_eV": -4.64, "lower_mark_eV": -6.5, "upper_mark_eV": -1.4}, "O 2p": {"electrons_per_atom": 5.0, "centre_eV": -2.08, "lower_mark_eV": -4.5, "upper_mark_eV": -0.5}}, "shares_within_0.3_eV_of_the_valence_band_top_percent": {"O 2p": 90, "Co 3d": 5, "Ca 3d": 2, "Y 4d": 1, "the rest": 2}, "shares_within_0.3_eV_of_the_conduction_band_bottom_percent": {"O 2p": 75, "Co 3d": 20, "Ca 3d": 3, "the rest": 2}, "shares_of_the_highest_filled_state_percent": {"O 2p": 93, "Co 3d": 4, "Ca 3d": 1, "the rest": 1}, "shares_of_the_lowest_empty_state_percent": {"O 2p": 82, "Co 3d": 12, "Ca 3d": 3, "the rest": 2}, "other_spins_edge_below_the_valence_band_top_eV": 0.11, "other_spins_edge_above_the_conduction_band_bottom_eV": 0.74, "top_and_bottom_have_opposite_spins": false}, "ground_state": {"method": "r²SCAN+U", "program": "our DFT code", "energy_above_hull_meV_per_atom": 136, "magnetic_order": "ferromagnetic", "kind_of_order_is_decided_in_this_method": false}, "notes_on_the_results": {"notes": ["The remaining notes are on the crystal's structure and ground state.", "The magnetic order is undecided, since the lowest states are too close to rank with confidence.", "The gap depends on the order: in r²SCAN+U and on the same k-points, another state, with opposed spins and no net moment, has a gap that is 0.07 eV wider.", "The electrons with a U may settle in several states, and this is the lowest that a search found in this cell."]}, "run_times": {"this_property": ["Our DFT code, r²SCAN+U single point with density of states, 2 runs (40 atoms, 75 k-points, 405-point k-mesh for the density of states, spin-polarised): 17 min each on 16 vCPUs (AMD EPYC).", "Of these, the runs added for the analysis of the shells (methods run: r²SCAN+U) used 4.4 vCPU-hours.", "Of these, the runs added for the analysis of the band edges (methods run: r²SCAN+U) used 4.5 vCPU-hours.", "A calculation may also rest on runs that weren't added for it."]}}